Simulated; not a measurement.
{"property": "capture of carriers at a defect's level", "host": "β-Si₃N₄", "formula": "Si3N4", "space_group": "P6_3/m", "defect": "O on a site of N", "symbol": "O_N", "level": "(-2/-3)", "lies_on": "site 2 of N's 2 kinds (3 Si at a mean 1.74 Å in the crystal)", "method": "Every value is calculated by DFT, and not measured, in our plane-wave PAW DFT code. Each is under its method's name: the screened hybrid HSE06; DD-r²SCAN, which is r²SCAN with a share of 1/ε∞ = 0.248 of unscreened exact exchange; the middle-range hybrid HISS; or plain r²SCAN, whose gap is too narrow. The cell has 168 sites, on r²SCAN's lattice, with one mean-value k-point and smooth cutoffs centred on 510 eV (HSE06 and HISS) and 540 eV (DD-r²SCAN and r²SCAN). Each charge's start came from a search of many sites, shapes and spins in r²SCAN and HSE06, on an earlier build. HSE06 relaxed those starts. To find two states that a downhill path joins, one charge's structure is then given the other charge and relaxed. Each method relaxed both states at those spins, and followed each along the line through the minima, with closed shells kept unpolarised. Lower electronic states were searched for at both minima's structures, and not at the other points. The points take a looser SCF tolerance than the default, which moved a test's energy by under 0.2 meV. Where the carrier leaves its orbital on the defect, the difference of the two curves is extended as a straight line. Levels have Kumagai and Oba's correction (Phys. Rev. B 89, 195205), and count from that method's own band edges. The ions beyond the cell are added, as a second vibration that a point charge displaces, to the relaxation energies, Huang–Rhys factors, light, barriers and cross-sections. Cross-sections follow Alkauskas, Yan and Van de Walle (Phys. Rev. B 90, 075202), on each method's anharmonic curves. All take HSE06's electron–phonon coupling with the bands within 26 meV of the edge, uncorrected for the cell's charge, and a point charge's Sommerfeld factor at HSE06's harmonic mean mass. That analysis is by our own code. There is no spin–orbit coupling, dispersion term, vibrational entropy or narrowing of the gap by vibrations.", "lab_check": {"result": "This kind missed most of the marks that were set before it was compared with measurements. Only its levels passed. The figures are HSE06's, mostly for Si, Ge and GaN, and no gate oxide or silicon nitride was checked.", "levels": "Passed in HSE06 and DD-r²SCAN, and missed in the other two. 55 of 57 were found, and missed by 0.13 eV on average (10% of the gap), and by up to 0.67. DD-r²SCAN's missed by 0.13, HISS's by 0.18 and r²SCAN's by 0.28. Differences within a host missed by 0.14 eV, which is 90% of their mean size, though those over 0.2 eV had the right sign in 93% of pairs. The only three in oxides (Ga₂O₃ and ZnO) were all about 0.4 eV too shallow (34 to 71% of their depth). HSE06's gaps of GaN and AlN are 8% too narrow, and the other hybrids' 5 to 16% too wide. Oxides' gaps may be further off.", "relaxation_energies": "Missed. 20 were too large by 0.17 eV on average (53% of the measured mean), as an offset and not a factor, and the other hybrids' were larger still. In GaN about 0.07 eV of that comes from how the measured ones are defined. Changes within a host were good to 28%, and those over 0.1 eV had the right sign in 96% of pairs. Ten phonon energies were 37% too low, largely as they leave out the ions beyond the cell.", "light": "Missed. All 16 energies were too low, by 0.45 eV on average (17%; DD-r²SCAN's missed by 12% and HISS's by 11%) and by up to 1.3 in ZnO, though changes over 0.2 eV within a host all had the right sign. Ten widths in GaN were within 11% on average, but their order was unreliable.", "cross_sections": "Missed badly. 30 of 44 got a value. The 16 that release under three times their relaxation energy were off by a median factor of 10, and by up to 10⁵. The other 14 were off by a median factor of about 6,000, and by up to 10¹⁰ or more, nearly all too low, as were all 7 at attractive centres.", "barriers": "Missed. The cross-sections' own had a value for only 11, which missed by 0.02 eV on average, or as much as their size. Of the 16 classical barriers on the curves, 8 were under 0.1 eV, and the rest were 0.12 to 2.3 eV. So a high barrier or a small cross-section here doesn't show that the real capture is slow."}, "known_error": "A random sample, of 69 levels of 25 defects, was repeated in HSE06 in a cell about twice as large, at one k-point. In gaps over 2 eV the levels moved by 0.3% of the gap on average, the relaxation energies by 1.5% of their mean and the barriers by 5% of theirs. In narrower gaps those were 1.3%, 7% and 27%, the last mostly in a few cases. Cross-sections typically moved under twofold, but at worst by over 10⁵ (in Ge). By the later, fuller set of those repeats, about one in nine distances between the minima, and one in seven Huang–Rhys factors, moved by 10% or more. Searching 26 crossings in all coordinates changed their barriers by about 20% of their mean, and lowered 5 by over 0.1 eV. In a small cell, VASP's HSE06 repeated 172 sums of the two relaxation energies to 0.3% of their mean in the wider gaps, and to 0.5% in the narrower. In one more it ended in another electronic state, and was 55% higher. A barrier that rests on an extended curve is rough. Searching 61 defects again, with three times the random moves, found a lower state at 7 of their 183 stable charges (4%).", "definitions": "Q is the mass-weighted distance along the straight line from the higher charge's minimum (x = 0) to the lower's (x = 1). A charge's relaxation energy is its energy at the other's structure above its own minimum. Its phonon energy is from the cell's curvature along Q about that minimum, and its Huang–Rhys factor counts the phonons in its relaxation. A barrier on the curves is the least classical energy at which the two states meet, with the carrier at its band's edge. Tunnelling or a crossing off the line can make a real activation energy far lower, and a repulsive centre's field adds to it. Marcus's is (released − λ)²/4λ, for the mean relaxation energy λ, where the two are within twofold. A capture is inverted if it releases more than the final charge's relaxation energy. Light's energies are vertical ones, between the level and that band's edge. They're given where they lie in the gap and both charges keep the carrier on the defect, and don't show that it glows. A width is at half height, for a Gaussian. It takes one vibration along the line for all those in the cell, and so is narrower than they would give wherever soft and stiff ones both take part. A cross-section is for direct capture by many phonons alone, into one final structure, and is the coefficient over √(3kT/m), with the density-of-states mass. It leaves out capture through excited or hydrogen-like states, other vibrations, Auger capture and light, so a real one can be far larger. The carrier is taken to be in its band, though many oxides trap holes by themselves. A host's atom between the sites, with an empty site beside it, has sometimes just swung aside by about 1 Å, with its bonds whole. A small v is a vacancy.", "notes_with_values_in_HSE06_unless_they_name_another_method": ["Some of these results are doubtful; see the notes after them."], "band_gap_eV": {"HSE06": 5.77, "DD-r²SCAN": 6.95, "HISS": 6.62, "r²SCAN": 4.99}, "level_above_valence_band_eV": {"HSE06": 3.61, "DD-r²SCAN": 4.27, "HISS": 4.17, "r²SCAN": 3.07}, "distance_between_the_minima_u½Å": {"HSE06": 1.41, "DD-r²SCAN": 1.47, "HISS": 1.47, "r²SCAN": 1.42}, "longest_move_of_an_atom_Å": {"HSE06": 0.18, "DD-r²SCAN": 0.19, "HISS": 0.19, "r²SCAN": 0.18}, "part_of_each_relaxation_energy_from_ions_beyond_the_cell_eV": 0.21, "states": [{"charge": -2, "net_spin_μB": 1, "structure_in_HSE06": "One Si lies between the sites, with 1 O at 1.64 Å and 3 N at 1.72 to 1.74 Å. One O lies between the sites, with 2 Si at 1.64 to 1.76 Å. A 4-fold site of Si is empty, 1.06 Å from the Si and 2.70 Å from the O. A 3-fold site of N is empty, 2.54 Å from the Si and 1.91 Å from the O. The two empty sites are 3.30 Å apart. Those two atoms are 1.64 Å apart.", "relaxation_energy_eV": {"HSE06": 0.93, "DD-r²SCAN": 1.0, "HISS": 1.02, "r²SCAN": 0.91}, "phonon_energy_meV": {"HSE06": 54, "DD-r²SCAN": 54, "HISS": 55, "r²SCAN": 53}, "Huang_Rhys_factor": {"HSE06": 15.0, "DD-r²SCAN": 16.0, "HISS": 16.0, "r²SCAN": 15.0}}, {"charge": -3, "net_spin_μB": 0, "structure_in_HSE06": "One Si lies between the sites, with 1 O at 1.63 Å and 3 N at 1.73 to 1.74 Å. One O lies between the sites, with 2 Si at 1.63 to 1.77 Å. A 4-fold site of Si is empty, 1.04 Å from the Si and 2.66 Å from the O. A 3-fold site of N is empty, 2.54 Å from the Si and 1.96 Å from the O. The two empty sites are 3.30 Å apart. Those two atoms are 1.63 Å apart. Of the host's other atoms, these have drawn together: Si–Si from 3.05 to 2.44 Å and Si–Si from 3.05 to 2.44 Å.", "relaxation_energy_eV": {"HSE06": 0.95, "DD-r²SCAN": 1.02, "HISS": 1.03, "r²SCAN": 0.94}, "phonon_energy_meV": {"HSE06": 58, "DD-r²SCAN": 58, "HISS": 59, "r²SCAN": 58}, "Huang_Rhys_factor": {"HSE06": 14.0, "DD-r²SCAN": 15.0, "HISS": 16.0, "r²SCAN": 14.0}}], "electron_capture": {"reaction": "O_N(-2) + e⁻ → O_N(-3)", "centre": "repulsive", "energy_released_eV": {"HSE06": 2.15, "DD-r²SCAN": 2.68, "HISS": 2.45, "r²SCAN": 1.92}, "Marcus's_barrier_eV": {"HSE06": 0.39, "DD-r²SCAN": 0.7, "HISS": 0.5, "r²SCAN": 0.27}, "emitted_light_eV": {"HSE06": 1.2, "DD-r²SCAN": 1.67, "HISS": 1.42, "r²SCAN": 0.98}, "its_width_at_0_K_eV": {"HSE06": 0.61, "DD-r²SCAN": 0.62, "HISS": 0.63, "r²SCAN": 0.6}, "absorbed_light_that_frees_the_carrier_eV": {"HSE06": 3.08, "DD-r²SCAN": 3.68, "HISS": 3.47, "r²SCAN": 2.83}, "doubts_on_the_cross_section": "The coupling along the line is very weak, as it is where symmetry forbids it, so other vibrations, or a band just past the edge, may carry the capture. A point charge overstates the repulsion of so heavy or weakly screened a carrier.", "direct_multiphonon_cross_section_at_300_K_cm²": {"HSE06": "under 1e-24", "DD-r²SCAN": "under 1e-24", "HISS": "under 1e-24", "r²SCAN": "under 1e-24"}, "in_HSE06": {"coupling_eV_per_u½Å": 0.0005, "coupling_taken_at": "O_N(-3)", "Sommerfeld_factor_at_300_K": 1.1e-05}}, "hole_capture": {"reaction": "O_N(-3) + h⁺ → O_N(-2)", "centre": "attractive", "energy_released_eV": {"HSE06": 3.61, "DD-r²SCAN": 4.27, "HISS": 4.17, "r²SCAN": 3.07}, "barrier_rests_on_an_extended_curve_in": "HSE06, DD-r²SCAN, HISS and r²SCAN", "barrier_on_the_curves_eV": {"DD-r²SCAN": "over 2.5", "HISS": "over 2.5"}, "Marcus's_barrier_eV": {"HSE06": 1.9, "DD-r²SCAN": "over 2.5", "HISS": 2.42, "r²SCAN": 1.24}, "emitted_light_eV": {"HSE06": 2.69, "DD-r²SCAN": 3.27, "HISS": 3.15, "r²SCAN": 2.16}, "its_width_at_0_K_eV": {"HSE06": 0.6, "DD-r²SCAN": 0.62, "HISS": 0.63, "r²SCAN": 0.59}, "absorbed_light_that_frees_the_carrier_eV": {"HSE06": 4.56, "DD-r²SCAN": 5.28, "HISS": 5.21, "r²SCAN": 4.01}, "doubts_on_the_cross_section": "In HSE06 the capture releases over three times its relaxation energy, where one vibration gives far too little, and other routes usually take over. An attractive centre often captures much faster through its hydrogen-like states.", "direct_multiphonon_cross_section_at_300_K_cm²": {"HSE06": "under 1e-24", "DD-r²SCAN": "under 1e-24", "HISS": "under 1e-24", "r²SCAN": 7.4e-22}, "in_HSE06": {"coupling_eV_per_u½Å": 0.037, "coupling_taken_at": "O_N(-2)", "Sommerfeld_factor_at_300_K": 62.0}}, "agreement_between_methods": {"the_level_lies": {"in the gap's upper half": "HSE06, DD-r²SCAN, HISS and r²SCAN"}, "the_lower_barrier_on_the_curves_is": {"the electron's": "HSE06, DD-r²SCAN, HISS and r²SCAN"}, "the_electron's_capture_is": {"inverted": "HSE06, DD-r²SCAN, HISS and r²SCAN"}, "the_hole's_capture_is": {"inverted": "HSE06, DD-r²SCAN, HISS and r²SCAN"}, "range_of_λ_among_the_hybrids_as_percent_of_its_mean": 9}, "atoms_in_HSE06": {"orbital_that_takes_the_carrier": "By Löwdin's projections at x = 0.5 and one k-point, which can make like atoms differ, it has 27% on Si4 (mostly p), 27% on Si3 (mostly p) and 12% on Si2 (mostly p), and 2% on the half of the atoms that is furthest from the defect.", "bonds_and_near_distances_that_change_most_Å_from_-2_to_-3": ["Si4–Si2 2.637 → 2.439", "Si3–Si2 2.637 → 2.439", "Si2–N6 1.830 → 1.930", "N5–Si2 1.830 → 1.929", "Si2–N7 2.030 → 2.122", "Si3–N8 1.737 → 1.775"], "columns": "atom | place at x = 0, in Å from the defect's middle | move to x = 1, in Å | moments at x = 0 and 1, in μB | Bader charges likewise", "nearest_atoms": ["Si1 | 0.56 0.49 0.00 | -0.01 0.03 0.00 | 0.01 0.00 | 3.21 3.21", "O1 | 0.35 -1.13 0.00 | 0.06 0.03 0.00 | 0.03 0.00 | -1.68 -1.68", "Si2 | -1.09 -2.14 0.00 | -0.04 0.17 0.00 | 0.15 0.00 | 2.59 2.69", "N1 | 2.26 0.77 0.00 | 0.01 0.02 0.00 | 0.00 0.00 | -2.40 -2.40", "N2 | -0.23 0.92 -1.49 | -0.01 0.00 -0.01 | 0.01 0.00 | -2.39 -2.38", "N3 | -0.23 0.92 1.49 | -0.01 0.00 0.01 | 0.01 0.00 | -2.39 -2.38", "Si3 | -1.68 -0.09 1.55 | 0.01 -0.08 0.01 | 0.23 0.00 | 2.28 1.87", "Si4 | -1.68 -0.09 -1.55 | 0.01 -0.08 -0.02 | 0.23 0.00 | 2.28 1.87", "N4 | 0.85 3.31 0.00 | 0.00 0.00 0.00 | 0.00 0.00 | -2.30 -2.30", "N7 | -2.85 -3.17 0.00 | -0.04 0.00 0.00 | 0.01 0.00 | -2.32 -2.31", "N8 | -2.99 1.05 1.47 | 0.01 -0.03 0.02 | 0.02 0.00 | -2.39 -2.40"]}, "curves_in_HSE06": {"columns": "x | Q in u½Å | the cell's energy in eV above its own minimum, of O_N(-2) | of O_N(-3). Brackets mark a point that the curve leaves out, as one charge's electrons are changing their state there or before it, and a dash one that wasn't obtained.", "points": ["-2.07 | -2.92 | 2.576 | 5.633", "-1.48 | -2.09 | 1.383 | 3.962", "-0.95 | -1.34 | 0.588 | 2.586", "-0.45 | -0.63 | 0.134 | 1.495", "0.00 | 0.00 | 0.000 | 0.745", "0.25 | 0.35 | 0.044 | 0.428", "0.50 | 0.70 | 0.177 | 0.195", "0.75 | 1.06 | 0.402 | 0.050", "1.00 | 1.41 | 0.721 | 0.000", "1.42 | 2.01 | 1.481 | 0.149", "1.84 | 2.60 | (2.483) | 0.611", "2.27 | 3.19 | (3.432) | 1.409", "2.70 | 3.80 | – | 2.607"]}, "host_crystal": {"primitive_cell_Å": ["0.0000 0.0000 -2.9061", "3.8027 -6.5865 0.0000", "-7.6055 0.0000 0.0000"], "supercell_matrix": [[0, 2, 1], [0, 1, -1], [-4, -1, 0]], "nearest_image_Å": 13.2, "means_over_directions_in_r²SCAN": {"optical_permittivity": 4.02, "static_permittivity": 7.75, "mean_longitudinal_optical_phonon_meV": 130}, "masses_of_one_band_and_valley_in_HSE06": {"electron": {"density_of_states": 0.71, "harmonic_mean": 0.47}, "hole": {"density_of_states": 1.0, "harmonic_mean": 0.96}}}, "notes_on_the_results": {"notes_with_values_in_HSE06_unless_they_name_another_method": ["This O_N(-2) lies 0.78 eV above the lowest that was found at that charge, and so is metastable. The level between the two charges' lowest states is at 4.39 eV from the valence band's edge.", "In O_N(-2), O has left its site.", "O_N(-2) is never the lowest charge (a negative U), by at least 0.77 eV: -1 and -3 are equal at 5.16 eV from the valence band's edge, though their lowest states and its own aren't all on one kind of site.", "In O_N(-3), O has left its site."]}, "run_times": ["HSE06 relaxation and search for lower electronic states in our DFT code, 4 runs (168 atoms): 22 to 23 s each on one H200.", "HSE06 in our DFT code: both charges' relaxations, the points of both curves, and the searches for lower electronic states (168 atoms): 125 s on one H200.", "HSE06 relaxation of the perfect supercell, and band edges in the primitive cell, in our DFT code (168 atoms): 12 s on one H200.", "HSE06 electron–phonon couplings with the band edges in our DFT code (168 atoms): 110 s on one H200.", "DD-r²SCAN in our DFT code: both charges' relaxations, the points of both curves, and the searches for lower electronic states (168 atoms): 202 s on one H200.", "DD-r²SCAN relaxation of the perfect supercell, and band edges in the primitive cell, in our DFT code (168 atoms): 16 s on one H200.", "HISS in our DFT code: both charges' relaxations, the points of both curves, and the searches for lower electronic states (168 atoms): 164 s on one H200.", "HISS relaxation of the perfect supercell, and band edges in the primitive cell, in our DFT code (168 atoms): 27 s on one H200.", "r²SCAN in our DFT code: both charges' relaxations, the points of both curves, and the searches for lower electronic states (168 atoms): 412 s on 32 vCPUs (AMD EPYC).", "r²SCAN relaxation of the perfect supercell, and band edges in the primitive cell, in our DFT code (168 atoms): 9 s on 32 vCPUs (AMD EPYC)."]}